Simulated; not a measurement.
{"material": "amorphous Nb₆₁La₃₉ oxide", "family": "optical oxide films and glasses", "design": {"base": "La", "second": "Nb", "second_percent": 61, "third": null, "third_percent": 0, "fourth": null, "fourth_percent": 0}, "nominal_atomic_percent": {"La": 12.54, "Nb": 19.61, "O": 67.85}, "method": "The learned potential PET-MAD-S 1.6 cooled 6 melts of about 100 atoms (starting temperature 3700 to 4200 K) at 82 to 93 K/ps, with its pressure corrected to DFT's, to 45% of their starting temperature, and then to 300 K in a few ps. r²SCAN+rVV10 then relaxed each glass's atoms and volume at 0 K. Springs kept the hot anions from pairing. So fast a quench leaves more disorder than a real glass has, and the composition may really crystallise or unmix. VASP then calculated the cells in r²SCAN+rVV10 at one k-point, without spin. A cell counts as relaxed if no force is over 0.15 eV/Å. A learned potential proposes how the ions follow a strain or a field, and directions in which it slides are pinned. That can leave one cell's modulus a fifth too high. The moduli are Voigt's averages, an upper bound. Neighbours are counted within 1.32 times the cation's usual distance to its three nearest anions, and their means are over the cations. The mean bond length averages each kind of bond's median. The formation energy is from the elements' crystals and molecules, whose runs had their own cutoff and k-meshes, with no correction. The electrons' responses are plain r²SCAN's. The spectrum is of independent electrons on a finer mesh, with the empty bands raised by HSE06's shift. Tauc's line is fitted where α is 30,000 to 200,000 per cm, and no gap is given where it ends well below the cells' lowest transitions. The index is at 633 nm, from ε∞ in a finite field, with that spectrum's dispersion.", "check_against_measurements": {"summary": "Against measurements on dense films and bulk glasses of oxides and oxynitrides, this method's mean error, and its root-mean-square error in a change, were: density 1% low and 5% (45 cases); Young's modulus 18% low and 21% (29 cases); index 1% high and 3% (34 cases); dielectric constant κ 3% low and 37% (76 cases); Tauc gap 13% low and 23% (31 cases, and 1 with no value). Over amorphous materials of all sorts, they were 1% high and 2% for 50 bond lengths, and 1% high and 13% for 53 coordination numbers. No formation energy or thermal conductivity was compared.", "properties": {"density": {"bar": "met", "least_change_taken_as_resolved": "12%"}, "Young's modulus": {"bar": "missed, with an error in a change of 21% (23% among films), against a bar of 11% and 64% for predicting no change", "least_change_taken_as_resolved": "26%"}, "refractive index": {"bar": "missed, with an error in a change of 4.1% among films, against a bar of 3.5% and 19% for predicting no change", "least_change_taken_as_resolved": "7%"}, "dielectric constant κ": {"bar": "missed, with an error in a change of 37% (45% among films), against a bar of 15% and 90% for predicting no change", "least_change_taken_as_resolved": "57%"}, "Tauc gap": {"bar": "missed, with an error in a change of 23%, against a bar of 9% and 39% for predicting no change", "least_change_taken_as_resolved": "26%"}, "mean bond length": {"bar": "missed, with an error in a change of 2.7% among films, against a bar of 2% and 22% for predicting no change", "least_change_taken_as_resolved": "4%"}, "mean coordination number": {"bar": "missed, with an error in a change of 13% (15% among films), against a bar of 10% and 69% for predicting no change", "least_change_taken_as_resolved": "17%"}}}, "known_limit": "In the comparison with measurements, five of nine films with much La or Zr had a calculated κ of 1.6 to 1.8 times the measured one, though two of LaLuO₃ had a third too little. So a rise in κ that comes from adding either may not be real.", "density_g_per_cm3": {"mean": 5.158, "standard_error": 0.1, "cells": 6}, "youngs_modulus_gpa": {"mean": 68.397, "standard_error": 5.514, "cells": 5}, "refractive_index": {"mean": 2.093, "standard_error": 0.013, "cells": 4}, "static_dielectric_constant": {"mean": 20.365, "standard_error": 0.737, "cells": 4}, "tauc_gap_ev": {"mean": 4.579, "standard_error": 0.054, "cells": 4}, "mean_coordination": {"mean": 6.297, "standard_error": 0.083, "cells": 6}, "mean_bond_length_angstrom": {"mean": 2.219, "standard_error": 0.007, "cells": 6}, "formation_energy_ev_per_atom": {"mean": -3.236, "standard_error": 0.01, "cells": 6}, "reuss_lower_bound_on_youngs_modulus_gpa": 56.371, "neighbours": {"La": {"O": {"number": 7.653, "median_distance_angstrom": 2.506}}, "Nb": {"O": {"number": 5.427, "median_distance_angstrom": 1.959}}, "O": {"La": {"number": 1.417, "median_distance_angstrom": 2.506}, "Nb": {"number": 1.568, "median_distance_angstrom": 1.959}}}, "spectrum": {"note": "Near and below the gap it includes the defect states that so fast a quench leaves.", "photon_energy_ev": [3.6, 4.1, 4.6, 5.1, 5.6, 6.1, 6.6, 7.1, 7.6], "epsilon_2": [0.0, 0.0, 0.049, 0.634, 2.087, 3.819, 5.029, 5.356, 5.059]}, "notes_on_the_results": {"remarks": ["Cell 5 gave no elastic constants. They came out unstable, which this method's noise can cause.", "HSE06's highest filled and lowest empty levels at Γ, which may be a defect's, lie 4.62, 4.26, 4.44, 4.59 eV apart in the cells. It puts the six levels on each side of the gap 1.08 eV further apart, on average, than r²SCAN does.", "Tauc's line is fitted to the cells' mean r²SCAN spectrum of independent electrons, raised by that much, where α is 30,000 to 200,000 cm⁻¹. α first reaches 10,000 cm⁻¹ at 4.75 eV and 100,000 cm⁻¹ at 5.25 eV.", "The cells' own indices are 2.098, 2.127, 2.068, 2.080, and those cells' mean density is 5.253 g/cm³."]}, "run_times": ["melt and quench on the learned potential PET-MAD-S 1.6 (with VASP's single points, to correct its pressure), 6 runs (99 to 100 atoms): 5,587 to 9,796 s each on 4 vCPUs (AMD EPYC, Intel Xeon).", "r²SCAN+rVV10 relaxation in VASP, 6 runs (99 to 100 atoms): 637 to 4,315 s each on 16 vCPUs (AMD EPYC, Intel Xeon).", "r²SCAN response to a field in VASP, 4 runs (99 to 100 atoms): 3,498 to 4,949 s each on 16 vCPUs (AMD EPYC, Intel Xeon).", "r²SCAN+rVV10 force constants in VASP, 4 runs (99 to 100 atoms): 745 to 1,471 s each on 16 vCPUs (AMD EPYC, Intel Xeon).", "r²SCAN+rVV10 elastic constants in VASP, 5 runs (99 to 100 atoms): 1,238 to 2,476 s each on 16 vCPUs (AMD EPYC, Intel Xeon).", "HSE06 levels in VASP, 4 runs (99 to 100 atoms): 353 to 818 s each on 16 vCPUs (AMD EPYC, Intel Xeon).", "r²SCAN optical spectrum in VASP, 4 runs (99 to 100 atoms): 735 to 1,307 s each on 16 vCPUs (AMD EPYC, Intel Xeon).", "r²SCAN response to a field in VASP (again, by damped steps, as the Born charges had missed their sum rule), 2 runs (99 to 100 atoms): 4,819 to 6,274 s each on 16 vCPUs (AMD EPYC).", "r²SCAN+rVV10 elastic constants in VASP, with no result: 1,721 s on 16 vCPUs (AMD EPYC)."]}